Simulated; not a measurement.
{"formula": "PbO2", "space_group": "P4_2/mnm", "property": "the formation energy and the cohesive energy", "method": {"name": "the RPA on formation and cohesion, starting from the crystal as relaxed in r²SCAN", "program": "VASP 6.6.1", "as_run": ["VASP calculated the energy by the RPA, with exact exchange, on r²SCAN's orbitals, for the structure that r²SCAN relaxed, and moved no atom."], "by_quantity": ["formation energy, cohesive energy: RPA"], "in_general": "Exact exchange plus correlation in the random-phase approximation (RPA), on r²SCAN's orbitals, for the relaxed crystal, its elements and most free atoms, without vibrations. It takes metals and magnets. In our tests it missed 41 measured formation enthalpies by 0.05 eV per atom on average, and r²SCAN by 0.07. Twelve light insulators' cohesive energies were 0.1 to 0.4 eV per atom below the measurements in Goldzak et al. (2022). VASP gives the exchange and correlation energies. In a second check, our DFT code repeats them for the crystal and most elements, but no free atom. Our own scripts combine and extrapolate runs with several cutoffs, k-meshes, boxes and frozen cores.", "caveats": ["In our tests the RPA bound most nonmagnetic oxides and fluorides too weakly, usually by under 0.1 eV per atom, and at worst by about 0.2.", "The error is judged from the changes with the k-mesh and from tests against a second program. The cohesive energy's error also has an allowance for the free atoms, which is largest, and partly a guess, for an open d shell. Both errors leave out the RPA's own error.", "The RPA's orbitals, r²SCAN's and not PBEsol's, were chosen here partly because they matched measured energies and volumes slightly better, in tests that may have included this crystal."]}, "notes": ["VASP calculated the energy by the RPA, with exact exchange, on r²SCAN's orbitals, for the structure that r²SCAN relaxed, and moved no atom.", "The error is judged from the changes with the k-mesh and from tests against a second program. The cohesive energy's error also has an allowance for the free atoms, which is largest, and partly a guess, for an open d shell. Both errors leave out the RPA's own error. Between two forms of one formula the elements cancel, which usually leaves an error of 0.01 to 0.025 eV per atom. The calculations went as far as 72 k-points for PbO₂."], "values": {"formation_energy_by_the_RPA_in_eV_per_atom": -0.94, "cohesive_energy_by_the_RPA_in_eV_per_atom": 3.58}, "structure": {"cell": {"a": 4.985, "c": 3.405}, "sites": [["Pb", "2a", 0, 0, 0], ["O", "4f", 0.3073, 0.3073, 0]], "relaxed_in": "r²SCAN", "starting_structure": "a measured one from the Crystallography Open Database"}, "notes_on_the_results": {"notes": ["Formation energy by the RPA: −0.94 ± 0.03 eV per atom, from fcc Pb (space group Fm-3m) and O₂ molecules, whose energies were found beforehand. Solid Pb is as r²SCAN+rVV10 relaxed it.", "r²SCAN itself gives a formation energy of −0.964 eV per atom. In our tests the RPA bound most nonmagnetic oxides and fluorides too weakly, usually by under 0.1 eV per atom, and at worst by about 0.2.", "Cohesive energy by the RPA: 3.58 ± 0.06 eV per atom, from free atoms, without zero-point motion. For comparison, it gives 3.00 for fcc Pb and 2.46 for O₂ molecules, in eV per atom.", "r²SCAN itself gives a cohesive energy of 3.80 eV per atom. On the same structure as the RPA, exact exchange alone gives 1.0 eV per atom. All of these leave out spin–orbit coupling, which lowers a free atom of Pb, whose shell is open. That alone would make a measured cohesive energy lower, by up to about 0.48 eV per atom."], "on_the_method": {"uncertainty_of_the_calculation": {"formation energy": "0.03 eV per atom", "cohesive energy": "0.06 eV per atom"}}}, "run_times": {"this_calculation": ["Choice of k-meshes: 1 s on 4 vCPUs (AMD EPYC).", "VASP, r²SCAN ground state (6 atoms, 2,592 k-points): 3.1 min on 16 vCPUs (Intel Xeon).", "VASP, RPA@r²SCAN total energy with its ground state (6 atoms, 12 k-points, 540 eV cutoff, all bands, 360 eV response cutoff): 20 min on 32 vCPUs (AMD EPYC).", "VASP, EXX@r²SCAN energy with its ground state, 2 runs (6 atoms, 12 k-points): 26 to 39 s each on 16 vCPUs.", "VASP, RPA@r²SCAN total energy at reduced cutoffs with its ground state, 2 runs (6 atoms, 400 eV cutoff, bands to 220 eV, 150 eV response cutoff): 1.7 min (12 k-points) and 5.0 min (36 k-points) on 16 vCPUs.", "VASP, RPA@r²SCAN total energy at reduced cutoffs with its ground state (6 atoms, 72 k-points, 400 eV cutoff, bands to 220 eV, 150 eV response cutoff): 9.3 min on 32 vCPUs (Intel Xeon).", "Together these used 18 vCPU-hours."]}}